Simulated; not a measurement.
{"series": "the passivants of one O vacancy (at O84, a vacancy of O) in a stack of amorphous HfO₂ on amorphous InGaZn₄O₇, by the passivant", "what_changes": "the passivant", "about": "These values are gathered from the members' own records, and the series may have further members that aren't given here. A pair of members is compared in the methods that have both. The methods disagree on it if two put it in opposite orders, each by more than any stated margin, and it's otherwise too close to tell if one is within that margin. Signs are counted likewise. A percentage is null where the mean size is within the margin. Agreement between methods doesn't show that they're right.", "quantities": [{"quantity": "the binding energy against the free atoms or radicals, in eV, with the Fermi level at mid-gap in amorphous InGaZn₄O₇", "methods_and_checks": ["Plane-wave PAW DFT, with waves that fade out about a cutoff of 510 eV and end at 561, the one k-point (¼, ¼, ¼) and 0.01 eV of Gaussian smearing. The meta-GGA r²SCAN and the screened hybrid HSE06 each relaxed all the atoms, at a fixed lattice. The learned potential PET-MAD proposed the forms. Each defect is in its lowest held charge, and a group such as OH is whole unless a note says otherwise. A layer's band edges are calculated apart, in the same functional on a k-mesh, and lined up by the potential at its inner atoms. They are the bulk material's, and lack a thin layer's confinement, though a monolayer's are those of the lone sheet. A crystal's have r²SCAN's shift from spin–orbit coupling, which nothing else has, and a glass's lie in the tails of its bands. Against 10 measured activation energies of H₂'s reaction with dangling bonds and of the H's loss, with zero-point terms, HSE06 was 0.35 eV off on average (16% of their size). That missed our marks, but beat predicting no change between like cases. The others' mean misses were: HISS 0.36 eV (17%), r²SCAN 0.39 eV (18%). At the Si and Ge of a channel, its barriers counted from H₂ in the gas were on average 0.33 eV too low (21%), and its energies to free an H atom 0.48 eV too high (18%). Some of the measured barriers count from H₂ dissolved in the oxide, which could move that first error by 0.1 eV (6%) either way. Those are all in Si, SiGe, SiC or SiO₂, and no other material's, passivant's or step's energy was checked. r²SCAN's anharmonic X–H stretches were on average 2.6% from 12 measured ones, some of them on free surfaces. That failed our check, as it did no better between like cases than predicting no change. Against 10 measured levels of dangling bonds at Si and SiC under SiO₂, HSE06 was 0.58 eV off on average (28% of the gap). That failed our check, as it did no better between like cases than predicting no change. On Si its +1/0 levels were on average 0.31 eV too low (28%), and its 0/−1 levels 0.13 eV too high (12%). On SiC those of a C adatom over a second-layer C, which may not be the measured centre, were 2.01 eV too high (62%). Against 46 measured levels of main-group defects in bulk crystals, placed in the middle of such stacks' channels, HSE06 gave a value for 43, and was 0.13 eV off on average (7% of the gap). That missed our marks, but beat predicting no change between like cases. Against 24 measured levels of transition metals placed likewise, HSE06 was 0.18 eV off on average (13% of the gap). That passed our check. Against 9 measured levels in insulators, which are less surely assigned, HSE06 gave a value for 7, and was 0.54 eV off on average (8% of the insulator's calculated gap), mostly too low. That missed our marks, but beat predicting no change between like cases. Against 36 measured valence offsets at insulators, HSE06 was 0.73 eV off on average (36% of their size), mostly too low. That missed our marks, but beat predicting no change between like cases. HSE06's isotropic hyperfine couplings were a median of 22% from 9 measured ones. That missed our marks, but beat predicting no change between like cases."], "members": [{"member": "2 F", "note": "At mid-gap HSE06 has the charge +2 when bare, and 0 with the passivant. Bare: In HSE06's charge +2 the atoms that have moved or rebonded reach nearly or right across the cell, so that form may need its own periodic images. Bare: In HSE06's charge +2 the stack has rebonded well beyond the defect, and an atom over 5 Å away has moved by over 1 Å. Its energy and levels include that rearrangement. With the passivant: In HSE06's charge 0 the stack has rebonded well beyond the defect, and an atom over 5 Å away has moved by over 1 Å. Its energy and levels include that rearrangement."}, {"member": "2 H", "note": "At mid-gap HSE06 has the charge +2 when bare, and +4 with the passivant. In HSE06's charge +4 the passivant has left the vacancy's neighbours, and bonds only to O68 and O236. That charge's energies and levels are those of the open vacancy with the passivant beside it. This site's other passivants may count from the higher form, so their energies needn't compare with these. Bare: In HSE06's charge +2 the stack has rebonded well beyond the defect, and an atom over 5 Å away has moved by over 1 Å. Its energy and levels include that rearrangement. Bare: In HSE06 the far atoms' potential fits the model of charge +2 poorly, so its correction is less sure. With the passivant: In HSE06 these atoms have left their sites in the clean stack, by up to 1.5 Å: in charge +4, O92. The energies and levels of such a charge include that rearrangement. With the passivant: In HSE06's charge +4 the stack has rebonded well beyond the defect, and an atom over 5 Å away has moved by over 1 Å. Its energy and levels include that rearrangement. With the passivant: In HSE06 the far atoms' potential fits the model of charge +4 poorly, so its correction is less sure.", "HSE06": 8.2, "HISS": 8.54}, {"member": "F", "note": "At mid-gap HSE06 has the charge +2 when bare, and +1 with the passivant. Bare: In HSE06's charge +2 the atoms that have moved or rebonded reach nearly or right across the cell, so that form may need its own periodic images. Bare: In HSE06's charge +2 the stack has rebonded well beyond the defect, and an atom over 5 Å away has moved by over 1 Å. Its energy and levels include that rearrangement. "}, {"member": "H", "note": "At mid-gap HSE06 has the charge +2 when bare, and +3 with the passivant. Bare: In HSE06's charge +2 the atoms that have moved or rebonded reach nearly or right across the cell, so that form may need its own periodic images. In HSE06's charge +3 the passivant has left the vacancy's neighbours, and bonds only to O201. That charge's energies and levels are those of the open vacancy with the passivant beside it. Bare: In HSE06's charge +2 the stack has rebonded well beyond the defect, and an atom over 5 Å away has moved by over 1 Å. Its energy and levels include that rearrangement. With the passivant: In HSE06 these atoms have left their sites in the clean stack, by up to 1.9 Å: in charge +3, Zn31. The energies and levels of such a charge include that rearrangement. With the passivant: In HSE06's charge +3 the stack has rebonded well beyond the defect, and an atom over 5 Å away has moved by over 1 Å. Its energy and levels include that rearrangement.", "HISS": 4.0}, {"member": "N", "note": "At mid-gap HSE06 has the charge +2 when bare, and +5 with the passivant. Bare: In HSE06's charge +2 the atoms that have moved or rebonded reach nearly or right across the cell, so that form may need its own periodic images. In HSE06's charge +5 the passivant has left the vacancy's neighbours, and bonds only to O76 and O104. The vacancy has itself moved or spread, so that charge's energies and levels include a rearrangement, which the bare defect's may lack. In HSE06's charge +4 and +3 the passivated vacancy has moved or spread, by the test that the bare one has. Such a charge's energies and levels include that rearrangement. Bare: In HSE06's charge +2 the stack has rebonded well beyond the defect, and an atom over 5 Å away has moved by over 1 Å. Its energy and levels include that rearrangement. With the passivant: In HSE06 these atoms have left their sites in the clean stack, by up to 2.2 Å: in charge +5, O104 and O131; in charge +4 and +3, N264, O104, O117, O131 and O210; in charge +2, N264. The energies and levels of such a charge include that rearrangement. With the passivant: In charge +5 the atoms ended in different forms in HSE06 and r²SCAN, so part of their difference is one of structure. With the passivant: In HSE06's charge +5, +4, +3 and +2 the stack has rebonded well beyond the defect, and an atom over 5 Å away has moved by over 1 Å. Its energy and levels include that rearrangement. With the passivant: In HSE06 the far atoms' potential fits the model of charge +5 poorly, so its correction is less sure."}]}, {"quantity": "the energy that passivation takes up, in eV, with atoms exchanged with their elements and the Fermi level at mid-gap in amorphous InGaZn₄O₇"}]}